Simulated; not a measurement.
{"formula": "AgIn3P2Se2", "space_group": "P-4m2", "property": "point defect", "of": {"defect": "Mg on In's site", "site": ["In", "2f", 0.5, 0.5, 0.2597]}, "method": {"name": "r²SCAN+rVV10 supercell at one k-point, searched from several starting structures in PBEsol, corrected for its size, and set against HSE06's band edges", "program": "VASP 6.6.1, with our DFT code for the band edges and the permittivity, and pydefect 0.10.1 for the correction", "known_error": "Twenty-four acceptors' levels were 0.26 eV from measured ones on average, and mostly too deep; formation energies were 0.5 eV off for Schottky and Frenkel pairs, nearly all in halides, and a like calculation of neutral oxygen vacancies was 0.8 eV off."}, "notes": ["Charges from +1 to −1 were calculated, in a supercell of 64 atoms whose images lie 11.8 Å apart. There, at one mean-value k-point, away from Γ, VASP relaxed eight defect structures with PBEsol, and then, with r²SCAN+rVV10, the best at each charge that the defect held. A relaxation stops, often at its first step in the second functional, once it is predicted to gain under 4 meV more in the first or 8 meV in the second, and that gain is counted. One that runs out of steps may have up to 50 meV left. The size correction (after Kumagai and Oba) uses a static permittivity of 10.3 to 11.2 by axis, from our DFT code's perturbation theory with r²SCAN. That functional gives this crystal a direct gap of only 0.47 eV, so the permittivity is a rough one, from a coarse k-mesh that avoids the points of high symmetry. Of two sites it is on the one that is lowest at a charge of −1, by 0.20 eV in PBEsol. Its other charges were started only there, and on another site its levels may differ.", "Only the nearest neighbours are listed, so longer bonds may be left out.", "The remaining notes are on the crystal's structure and ground state.", "r²SCAN+rVV10 puts Cu's and Ag's filled d levels too high, so such a compound's gap is typically 0.6 to 1.1 eV too narrow, and can close."], "structure": {"cell": {"a": 4.175, "c": 12.172}, "sites": [["Ag", "1a", 0, 0, 0], ["In", "1d", 0, 0, 0.5], ["In", "2f", 0.5, 0.5, 0.2597], ["P", "2g", 0, 0.5, 0.3795], ["Se", "2g", 0, 0.5, 0.8686]], "relaxed_in": "r²SCAN+rVV10", "starting_structure": "a calculated one, made by putting other elements into a structure from the Materials Project or the Crystallography Open Database and relaxing it with the learned potential PET-OMat"}, "values": {"host_band_gap_eV": 0.94, "stable_charges": [0, -1], "transition_levels": [{"charges": "0/-1", "above_valence_band_eV": 0.07, "below_conduction_band_eV": 0.88, "kind": "shallow acceptor"}], "formation_energy_with_fermi_level_at_valence_band_top_eV": {"0": 1.55, "-1": 1.61}, "formation_energy_with_fermi_level_in_mid_gap_eV": 1.14, "growth_for_these_energies": {"favours_the_defect": "most", "chemical_potentials_from_elements_at_0_K_eV": {"Mg": -2.31, "In": -0.64}, "in_equilibrium_with": ["the phases into which the crystal would decompose, in its place", "elemental Ag", "solid AgP₂ from the Materials Project", "solid InP from the Materials Project", "solid AgIn₅Se₈ (structure by analogy)", "solid MgIn₂Se₄ from the Materials Project"]}}, "ground_state": {"method": "r²SCAN+rVV10", "program": "our DFT code", "energy_above_hull_meV_per_atom": 12, "magnetic_order": "none"}, "notes_on_the_results": {"notes": ["Aligned by the mean electrostatic potential, HSE06's valence-band top lies 0.33 eV below r²SCAN+rVV10's, and its conduction-band bottom 0.18 eV above r²SCAN+rVV10's, whose gap is 0.42 eV with the supercell's settings. Unless it is said below, a deep level stays put while those edges move, so its depth changes by that edge's shift.", "The level (0/−1) is shallow: no deeper state of its hole was found by a search that began in PBEsol, and a hydrogen-like model with a calculated band mass of 0.57 free-electron masses binds it by roughly 0.065 eV.", "At a charge of −1, it has 2 P at 2.51 Å and 2 Se at 2.54 Å, where In had 2 P at 2.55 Å and 2 Se at 2.61 Å.", "These energies put the crystal 12 meV per atom above its competing phases of other formulas, which is within the functional's error, so it is taken as level with them, which narrows the chemical potentials' range or fixes them."]}, "run_times": {"this_property": ["Our DFT code, r²SCAN single point, 2 runs (8 atoms): 8 s (50 k-points) and 14 s (243 k-points) on 4 vCPUs (AMD EPYC).", "Our DFT code, r²SCAN single point with band energies, 2 runs (8 atoms, 128 k-points): 12 s (bands at 3 k-points) and 20 s (bands at 78 k-points) on 4 vCPUs (AMD EPYC).", "Our DFT code, HSE06 single point, 2 runs (8 atoms, 147 k-points): 49 to 68 s each on 16 vCPUs (AMD EPYC).", "Our DFT code, r²SCAN single point with band energies (8 atoms, 147 k-points, bands at 4 k-points): 12 s on 4 vCPUs (AMD EPYC).", "Our DFT code, r²SCAN DFPT permittivity and Born charges with their ground state (8 atoms, 36 k-points): 3.8 min on 4 vCPUs (AMD EPYC).", "Our DFT code, r²SCAN DFPT Γ-point phonons with their ground state (8 atoms, 36 k-points): 12 min on 4 vCPUs (AMD EPYC).", "pydefect, finite-size charge corrections, 7 runs: 2 to 4 s each on 4 vCPUs (AMD EPYC), summing to 17 s.", "Its runs, timed or not, include those on the perfect crystal, and any on an element, but not those behind its hull of competing phases."]}}